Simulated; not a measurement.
{"formula": "Fe7Pt6", "space_group": "R-3m", "property": "relaxed structure and formation energy", "method": {"name": "r²SCAN", "program": "our DFT code", "known_error": "On magnetic metals in our tests, it missed measured formation enthalpies by 0.08 eV per atom and volumes by 2% on average. Its competing phases and elements may have used any of our builds. Put on one zero, their energies agreed within 0.13 meV per atom in nine of ten, but about one magnetic run in fifty ended in another state."}, "notes": ["A learned potential took the relaxation's first steps, and DFT finished it. No distortion of lower symmetry was looked for, except any that an order of spins or orbitals brings, so the crystal may be unstable against one.", "The values with spin–orbit coupling rest on a further run, with no atom moved and the spins started along c. All the others leave it out. In our tests on six compounds, our DFT code and VASP differed by 0.01 eV per atom on average in the coupling's effect on the formation energy.", "The hull is built from a list of measured and predicted phases of these elements, in the same method. Most of those were relaxed by a learned potential and then loosely by DFT, which in a few left the potential's cell as it was.", "In our tests the cohesive energies of 22 transition metals missed by 0.4 eV per atom on average, and a compound carries its elements' errors in proportion.", "The states at the Fermi level are averaged over about 0.1 eV.", "A label such as Fe1 counts that element's sites, in the structure's order.", "The formation energy is relative to ferromagnetic bcc Fe and fcc Pt.", "Our list of phases has no other structure of this formula, so none was compared.", "r²SCAN puts the magnetic metals Cr, Fe and Co too low in energy beside many of their compounds, so one that has been made can seem unstable, most of all where that element is among its competing phases. In our tests, the formation energies of CoSb, Co₂P, Zr₂Co, HfCo₂, FeGe, FeSi and Cr₃Si lay about 0.1 to 0.2 eV per atom above measured ones, but those of Pt's alloys with Cr or Fe (CrPt₃, FePt, FePt₃ and Fe₃Pt) lay about as far below.", "r²SCAN can give a metal moments that are too large, or that the real one lacks, and can choose the wrong order."], "structure": {"cell": {"a": 4.832, "c": 26.088}, "sites": [["Fe", "3a", 0, 0, 0], ["Fe", "18h", 0.1659, 0.8341, 0.7439], ["Pt", "6c", 0, 0, 0.1673], ["Pt", "6c", 0, 0, 0.3458], ["Pt", "6c", 0, 0, 0.4513]], "relaxed_in": "r²SCAN", "before_relaxation": {"source": "a calculated one from the Open Quantum Materials Database", "space_group": "R-3m", "cell": {"a": 4.833, "c": 26.209}, "sites": [["Fe", "3a", 0, 0, 0], ["Fe", "18h", 0.1657, 0.8343, 0.7434], ["Pt", "6c", 0, 0, 0.1667], ["Pt", "6c", 0, 0, 0.3459], ["Pt", "6c", 0, 0, 0.4511]]}}, "values": {"formation_energy_eV_per_atom": -0.192, "energy_above_hull_meV_per_atom": 129, "cohesive_energy_eV_per_atom": 5.33, "band_gap_eV": 0.0, "states_at_fermi_level_per_eV_per_atom": 0.52, "unenhanced_sommerfeld_coefficient_mJ_per_K2_per_mol_of_atoms": 1.23, "density_g_per_cm3": 14.74, "volume_Å3_per_atom": 13.53, "magnetic_order": "ferromagnetic", "kind_of_order_is_decided_in_this_method": true, "net_moment_μB_per_formula_unit": 22.2, "formation_energy_with_spin_orbit_eV_per_atom": -0.176, "band_gap_with_spin_orbit_eV": 0.0, "states_at_fermi_level_with_spin_orbit_per_eV_per_atom": 0.56, "dimensions_of_bonding": 3, "is_polar": false, "nearest_neighbours_Å": {"Fe–Fe": 2.4, "Pt–Pt": 2.54, "Fe–Pt": 2.64}, "neighbours": {"Fe1": "6 Fe at 2.45 Å and 6 Pt at 2.81 Å [icosahedron]", "Fe2": "5 Fe (2 at 2.40, 2 at 2.43 and 1 at 2.45 Å) and 7 Pt at 2.64 to 2.95 Å [icosahedron]", "Pt1": "6 Fe (3 at 2.70 and 3 at 2.74 Å) and 9 Pt (3 at 2.79, 3 at 3.06 and 3 at 3.07 Å)", "Pt2": "12 Fe (3 at 2.72, 3 at 2.81 and 6 at 2.95 Å) and 4 Pt (1 at 2.75 and 3 at 2.87 Å)", "Pt3": "8 Pt at 2.54 to 3.07 Å and 6 Fe at 2.64 Å"}, "lowest_mixture_of_other_formulas": [{"formula": "FePt", "space_group": "P4/mmm", "share_of_atoms": 0.846, "formation_energy_eV_per_atom": -0.341, "structure_is_from": "the Materials Project"}, {"formula": "Fe3Pt", "space_group": "Pm-3n", "share_of_atoms": 0.154, "formation_energy_eV_per_atom": -0.207, "structure_is_from": "Alexandria"}], "energy_above_that_mixture_meV_per_atom": 129}, "notes_on_the_results": {"notes": ["The Fe₃Pt in the mixture lies 52 meV per atom below a measured form, which is in space group Pm-3m (COD 1523353)."]}, "run_times": {"relaxation_and_ground_state": ["The learned potential PET-OMat, first guess at the structure, which DFT may not use (13 atoms): 7 s on 4 vCPUs (Intel Xeon).", "Our DFT code, r²SCAN single point, 12 runs: from 10 s (13 atoms, 50 k-points, spin-polarised) to 4.2 min (52 atoms, 64 k-points, spin-polarised, light settings) on 4 vCPUs, summing to 11 min.", "Our DFT code, r²SCAN single point, 2 runs (spin-polarised, light settings): 13 s (26 atoms, 128 k-points) and 24 s (13 atoms, 256 k-points) on 16 vCPUs (AMD EPYC).", "Our DFT code, r²SCAN single point, 2 runs (26 atoms, spin-polarised): 3 s (289 k-points) and 6 s (128 k-points, light settings) on one H100 GPU.", "Our DFT code, r²SCAN relaxation, 3 runs (spin-polarised): from 60 s (26 atoms, 128 k-points, 5 steps) to 88 s (13 atoms, 256 k-points, 7 steps) on 4 vCPUs, summing to 3.5 min.", "Our DFT code, r²SCAN single point (13 atoms, 256 k-points, spin-polarised, light settings): 72 s on 4 vCPUs (Intel Xeon 6975P-C).", "Our DFT code, r²SCAN single point with band energies (13 atoms, 500 k-points, bands at 150 k-points, spin-polarised): 65 s on 4 vCPUs (AMD EPYC 9R45).", "Our DFT code, r²SCAN single point with density of states (13 atoms, 108 k-points, 864-point k-mesh for the density of states, spin-polarised): 26 s on 4 vCPUs (Intel Xeon 6975P-C).", "Our DFT code, r²SCAN+SOC single point with density of states (13 atoms, 108 k-points, 864-point k-mesh for the density of states): 18 min on 4 vCPUs (Intel Xeon Platinum 8488C).", "Together these used 2.5 vCPU-hours and 9 s of an H100."]}}